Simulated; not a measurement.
{"formula": "Cs2InSb", "space_group": "Amm2", "property": "refractive index and optical absorption", "method": {"name": "r²SCAN+rVV10 by independent particles, moved to HSE06's gap, without excitons, local fields, phonons or spin–orbit coupling", "program": "dft", "known_error": "In our tests on 54 crystals with direct gaps over 1.2 eV, it missed the refractive index measured below the gap by 3% on average, while Abbe numbers were about a quarter too high, and absorption near the edge was often only half the measured."}, "notes": ["If p, d or f levels of Sb form a band edge, spin–orbit coupling mixes them, which can brighten a weak or forbidden transition, though not one that parity forbids, and can shrink the spread between polarisations.", "Coordinates of k are in the reciprocal axes of the conventional cell."], "caution": "Some of these results are doubtful; see the notes after them.", "values": {"refractive_index_at_long_wavelengths": 2.99, "electronic_permittivity": 9.08, "refractive_index_at_589_nm": 3.1, "refractive_index_at_589_nm_by_polarisation": {"along a": 4.04, "along b": 2.27, "along c": 3.0}, "birefringence_at_long_wavelengths": 0.852, "birefringence_at_589_nm": 1.773, "abbe_number": null, "onset_of_direct_absorption_at_1_per_μm_eV": 0.6, "onset_above_band_gap_eV": 0.01, "onset_of_direct_absorption_at_10_per_μm_eV": 1.39, "direct_absorption_at_589_nm_per_μm": 14, "efficiency_of_an_ideal_solar_cell_0.5_μm_thick_by_direct_absorption_percent": 18.3}, "structure": {"cell": {"a": 4.6, "b": 5.828, "c": 14.31}, "sites": [["Cs", "2a", 0, 0, 0], ["Cs", "2b", 0.5, 0, 0.3003], ["In", "2a", 0, 0, 0.7075], ["Sb", "2b", 0.5, 0, 0.5843]], "relaxed_in": "r²SCAN+rVV10", "starting_structure": "a calculated one from the Alexandria database"}, "ground_state": {"method": "r²SCAN+rVV10", "program": "dft", "energy_above_hull_meV_per_atom": 86, "magnetic_order": "none"}, "notes_on_the_results": {"notes": ["Every transition is moved up by 0.23 eV, which makes the least direct gap 0.59 eV, as in HSE06. That is also its band gap.", "The transition across r²SCAN+rVV10's least direct gap, at a point near k = (0, 0.54, 0), is weak: its Kane energy 2|p|²/m is 0.33 eV, as a mean over polarisations (0.00 along a, 0.29 along b and 0.69 along c). The first transition at that point whose mean Kane energy is 1 eV or more lies 2.49 eV higher.", "Some polarisation reaches 1 per μm at 0.59 eV, and at 0.77 eV all of them do, a spread of 0.18 eV. By axis, it is first reached at 0.77 eV along a, 0.60 eV along b and 0.59 eV along c.", "Up to 8 eV, the mean ε₂, smoothed by 0.1 eV, has 5 peaks, of which the lowest in energy and the most prominent are 3.1 at 0.8 eV, 7.5 at 1.5 eV, 8.0 at 3.0 eV and 5.1 at 5.8 eV.", "Light of 589 nm lies above the direct gap, so the index there is the real part of a complex one, which we haven't tested and which can change fast with the wavelength. The mean index rises by 0.0119 from 656 to 486 nm, for an Abbe number of 177.3, which doesn't count, since the crystal absorbs at or near those wavelengths.", "The mean indices, the absorption, its onsets and the efficiency are from n and k averaged over the three principal polarisations, whose permittivities are the eigenvalues of the complex tensor. The electronic permittivity is the mean of those eigenvalues in the static limit, and so needn't be the mean index squared. At 589 nm the three polarisations have indices of 2.27, 3.00 and 4.04, and coefficients 4πk/λ of 3.2, 13 and 27 per μm. Where the polarisations differ much, a real film or powder can be far from their mean, depending on its grains' size and orientation.", "Sunlight (AM1.5G) offers 62.7 mA/cm² above the band gap of 0.59 eV, of which a film 500 nm thick on a mirror, with no reflection at its front, absorbs 61.5. With only the radiative loss of a perfect absorber with that gap, a film's efficiency would be 18.3%.", "Spin–orbit coupling, which is left out, narrows the least direct gap by 0.10 eV, and may move the onsets by as much.", "The onsets share the error of HSE06's gap. In our tests on 27 semiconductors to which it gave under 1 eV, HSE06 missed the measured gap by 0.2 eV on average.", "The remaining notes are on the crystal's structure and ground state.", "In r²SCAN+rVV10, a gap as narrow as this crystal's is often half the real one, or less."]}, "run_times": {"this_property": ["HSE06 single point with band energies (4 atoms, 90 k-points, bands at 6 k-points): 6 s on 16 vCPUs (AMD EPYC).", "r²SCAN+rVV10 single point with independent-particle optics (4 atoms, 160 k-points, 80-point k-mesh for the optics, 55 bands, k·p interpolation between the k-points): 17 s on 4 vCPUs (AMD EPYC).", "r²SCAN+rVV10 single point with independent-particle optics (4 atoms, 160 k-points, 1 k-point for the optics, 7 empty bands): 29 s on 4 vCPUs (Intel Xeon).", "Together these used 4.7 vCPU-minutes."]}}